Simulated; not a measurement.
{"formula": "Ca2FeAgN", "space_group": "P4/mmm", "property": "magnetocrystalline anisotropy and orbital moments", "method": {"name": "r²SCAN with spin–orbit coupling, in the projected form, by second variation, summed by tetrahedra", "program": "dft", "known_error": "On 20 ferromagnetic metals in our tests, given their measured structures and orders, it had the measured easy direction for 16 and the anisotropy constant within a factor of two for 10, but another order can reverse its sign. r²SCAN has no unique form for spins that can tilt. On 60 random magnets with small cells, in the DFT code but with smearing, older PAW data and coarser k-meshes, the spin–orbit part in its multicollinear form, which we trust less, differed from the projected form's by a median of 21%, and had the other sign for 6. In the projected form, second variation came within 10% of self-consistent runs for 56 of the 58 of those that had both."}, "notes": ["The anisotropy is for 0 K, and includes the dipolar energy. We haven't tested the orbital moments against measurements.", "The remaining notes are on the crystal's structure and ground state.", "r²SCAN can give a metal moments that are too large, or that the real one lacks, and can choose the wrong order.", "r²SCAN puts the magnetic metals Cr, Fe and Co too low in energy beside many of their compounds, so this crystal's energy above the hull may be too high."], "values": {"anisotropy_constant_MJ_per_m3": 0.58, "anisotropy_energy_meV_per_magnetic_atom": 0.34, "easy_axis": "c", "direction_is_clear_of_the_k_point_error": true, "orbital_moments_μB": {"spins along c": {"Fe": 0.073}, "spins along a": {"Fe": 0.025}}}, "structure": {"cell": {"a": 5.063, "c": 3.662}, "sites": [["Ca", "2e", 0, 0.5, 0.5], ["Fe", "1a", 0, 0, 0], ["Ag", "1c", 0.5, 0.5, 0], ["N", "1b", 0, 0, 0.5]], "relaxed_in": "r²SCAN", "starting_structure": "a calculated one from the Alexandria database"}, "ground_state": {"method": "r²SCAN", "program": "dft", "energy_above_hull_meV_per_atom": 64, "magnetic_order": "antiferromagnetic"}, "notes_on_the_results": {"notes": ["In the calculated order, spins are opposed in all of the Fe–Fe pairs at 3.66 Å and in all at 5.06 Å. The real crystal's pattern can be another.", "Spin–orbit coupling is added to the collinear state by second variation. In r²SCAN the spin moments within atomic spheres are Fe ±2.26 μB.", "The easy axis is c. Spins at right angles to it, along a, cost 0.342 meV per magnetic atom more, so K = 0.58 MJ/m³, to within about 0.04 from the k-points and how they are summed.", "In meV per magnetic atom, the energy along a less that along c is made of +0.358 from spin–orbit coupling in second variation with smearing, −0.007 from removing the smearing and −0.009 from the dipolar fields between the atoms (without a sample's shape). Half the change in each element's spin–orbit energy is Ca −0.012, Fe +0.223, Ag +0.153, N −0.010. That splits what two elements cause together equally between them, and would add up to the first part if second order were exact.", "Orbital moments are means over a site's atoms, projected on orthogonalised (Löwdin) atomic orbitals, in second variation, and positive where parallel to the atom's spin.", "The dipolar part is summed over the spin density of the run without spin–orbit coupling. It leaves out each atom's field on itself, taking an atom to be all the points that lie nearest to it. With touching spheres as the atoms, it would be −0.019 meV per magnetic atom, in place of −0.009.", "In its projected form, r²SCAN sees the spin density only along the direction that is being tested, so a tilt of the spins away from that direction has no exchange field.", "The finest k-mesh has 1,728 points. The directions' energies are summed on it by tetrahedra, which have no smearing but converge more slowly with the k-mesh. The density, the spin and orbital moments and the elements' shares have a Gaussian smearing of 0.1 eV. The PAW data and the cutoff, of 561 eV, are the defaults of the DFT code."]}, "run_times": {"this_property": ["r²SCAN single point (10 atoms, 6×6×6 k-mesh, spin-polarised): 52 s on 4 vCPUs (Intel Xeon).", "NumPy and SciPy, dipolar sum over the spin density: 12 s on 4 vCPUs (Intel Xeon).", "r²SCAN single point with force-theorem magnetic anisotropy, continued from the converged state (10 atoms, 6×6×6 k-mesh, 12×12×12 k-mesh for the non-self-consistent bands, spin-polarised): 4.8 min on 4 vCPUs (Intel Xeon).", "Together these used 24 vCPU-minutes."]}}